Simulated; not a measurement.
{"formula": "NbRuPt2", "space_group": "P4/mmm", "property": "optical response and colour of a metal", "method": {"name": "r²SCAN", "program": "dft", "known_error": "In our tests on 21 metals, its reflectance near 633 nm missed the measured one by 4 percentage points in the median, but by 19 to 28 in copper, TiN and AuAl₂, and in an earlier test by 38 in VN."}, "notes": ["The spectrum is that of independent particles, without local fields or spin–orbit coupling. The free electrons' damping isn't calculated, but taken as 0.1 eV. The transitions between bands are smeared by 0.1 eV, and their lifetimes, which would smooth peaks and dips, are left out.", "A reflectance is a flat surface's at normal incidence, and the colour is that of its mirror reflection in daylight. They and ε are means over polarisations. The film is free-standing and has that mean ε, and the sunlight is AM1.5G. The sphere is far smaller than the wavelength, and a value for a range is a mean over photon energy.", "The lowest plasmon is taken as the first energy at which ε₁ rises through zero with an ε₂ under 2, or under 5 if that zero is sharp. The strongest peak of energy loss can lie far higher. Over 8 eV ε₁ often grazes zero, so the plasmon can be many eV wide, and another zero could have counted. Its energy hasn't been tested against measurement."], "structure": {"cell": {"a": 3.864, "c": 4.056}, "sites": [["Nb", "1a", 0, 0, 0], ["Ru", "1c", 0.5, 0.5, 0], ["Pt", "2e", 0, 0.5, 0.5]], "relaxed_in": "r²SCAN", "starting_structure": "a calculated one from the Alexandria database"}, "values": {"unscreened_plasma_energy_of_free_electrons_eV": 4.83, "least_unscreened_plasma_energy_over_polarisations_eV": 4.39, "polarisation_of_plasmon_and_onset": "along c", "lowest_plasmon_eV": 13.12, "interband_onset_eV": null, "reflectance_percent": {"450 nm": 62, "550 nm": 64, "633 nm": 64, "650 nm": 64}, "permittivity_at_633_nm": {"ε1": 6.1, "ε2": 46}, "interband_ε2": {"0.5 eV": 26, "0.75 eV": 39, "1 eV": 45, "1.25 eV": 38, "1.5 eV": 47, "2 eV": 46, "3 eV": 31, "5 eV": 9.0}, "colour_CIELAB": {"L*": 84, "a*": 0, "b*": 1, "C*": 1}, "sunlight_absorbed_by_an_opaque_piece_percent": 36, "daylight_through_a_10_nm_film_percent": 9, "width_of_hyperbolic_range_eV": 0.0, "absorption_of_a_small_sphere_in_water_um2_per_um3": {"400 to 700 nm": 7.3, "700 to 1350 nm": 2.6}, "mean_interband_ε2_from_800_to_2500_nm": 41}, "ground_state": {"method": "r²SCAN", "program": "dft", "energy_above_hull_meV_per_atom": 18, "magnetic_order": "none"}, "notes_on_the_results": {"notes": ["The free electrons' plasma energy is 4.83 eV (4.4 across c and 5.6 along c). The plasmon is given for light polarised along c, where the crystal conducts best. That polarisation's ε₁ first rises through zero at 1.22 eV, but with an ε₂ of 33 that is too damped to count as a plasmon. The lowest zero that is sharp, or has little loss, is the plasmon at 13.12 eV.", "Up to 8 eV, the mean ε₂ of the transitions between bands has a local peak of 52 at 1.7 eV. For light polarised along c, the ε₂ of the transitions between bands is already over 1 at 0.3 eV, the lowest energy that is looked at, so no onset is given. A clear window, in which it stays under 1 just above the plasmon, is looked for only where the plasmon lies under 5 eV.", "At 633 nm, depending on the polarisation, it reflects 67% across c and 58% along c, a contrast of 9 points.", "The absorption of a small sphere of it in water has no strong, clear peak between 0.5 and 5 eV, but rises to 46 μm² per μm³ by 5 eV. The sphere's plasmon needs ε₁ near −3.5 and a small ε₂.", "From 2.16 eV to 3.08 eV, ε₁ is negative for one polarisation and positive for another, and that is the widest of several such stretches. But to count as hyperbolic it has to be larger in size than ε₂ in both, and no such range is 0.05 eV wide. Within that stretch it comes nearest at 2.83 eV, where ε is −6.8 + 35i across c and 5.5 + 28i along c."]}, "run_times": {"this_property": ["r²SCAN single point with independent-particle optics (4 atoms, 972 k-points, 486-point k-mesh for the optics, 74 bands, k·p interpolation between the k-points): 38 s on 4 vCPUs (AMD EPYC)."]}}